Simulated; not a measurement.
{"formula": "CaMg2Rh", "space_group": "Pnma", "property": "surface energy and work function", "of": {"face": "(1 0 0)", "termination": "Ca, with Rh at 0.73 Å beneath it as cut"}, "method": {"name": "r²SCAN on a slab", "program": "dft", "known_error": "In our r²SCAN tests, work functions were 0.2 eV too low on average and up to 0.7 (37 faces of 16 crystals), and five elements' mean surface energies within 21% of measurement; compounds' are untested."}, "notes": ["The surface stress is rough: in our test on one face of a metal, it went from 0.8 to 1.9 N/m with the mesh and the thickness.", "The cut breaks 18.0 Ca–Mg (3.34 to 3.46 Å), 9.0 Ca–Rh (3.00 to 3.22 Å), 9.0 Mg–Rh (2.74 Å) and 4.5 Mg–Mg (2.99 Å) bonds per nm², for the two new faces together.", "The slab is bare and stoichiometric. A learned potential (PET-OMat) chose its cut and starting positions, from which r²SCAN relaxed it. A reconstruction may have been missed, and no other thickness was tried."], "structure": {"cell": {"a": 7.838, "b": 7.835, "c": 5.68}, "sites": [["Ca", "4c", 0.0343, 0.25, 0.0973], ["Mg", "8d", 0.1652, 0.0578, 0.6043], ["Rh", "4c", 0.3728, 0.25, 0.8809]], "relaxed_in": "r²SCAN", "starting_structure": "a calculated one from the Materials Cloud three-dimensional crystals database, as copied in the data set Massive Atomic Diversity", "slab": {"atoms": 32, "thickness_A": 15.7, "surface_cell": {"a": 5.68, "b": 7.84, "gamma": 90.0}}}, "values": {"surface_energy_J_per_m2": 1.13, "work_function_eV": 2.86, "tensile_surface_stress_averaged_over_directions_N_per_m": 0.4, "outer_atoms_move_out_from_slab_middle_A": {"Ca": -0.15}}, "ground_state": {"method": "r²SCAN", "program": "dft", "energy_above_hull_meV_per_atom": 0, "magnetic_order": "none"}, "notes_on_the_results": {"notes": ["Another cut of this face gives 1.05 J/m²."]}, "run_times": {"this_property": ["The learned potential PET-OMat, first guess at the structure, which DFT may not use (16 atoms): 10 s on 4 vCPUs (AMD EPYC).", "The learned potential PET-OMat, screening and relaxations of candidate slabs, 3 runs (at most 112 atoms): from 64 s (1 face) to 4.1 min (13 faces) on 16 vCPUs (AMD EPYC), summing to 6.7 min.", "r²SCAN relaxation in a fixed cell, 4 runs (cell with vacuum): from 28 s (32 atoms, 35 k-points, 3 steps) to 69 s (32 atoms, 35 k-points, 4 steps) on 16 vCPUs (AMD EPYC), summing to 3.2 min.", "r²SCAN single point, 7 runs: from 20 s (16 atoms, 630 k-points) to 97 s (32 atoms, 70 k-points, cell with vacuum) on 16 vCPUs (AMD EPYC), summing to 5.6 min.", "Together these used 4.2 vCPU-hours.", "These runs were for 4 cuts of its faces together."]}}